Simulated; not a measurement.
{"formula": "TiTa2Pt", "space_group": "Ama2", "property": "Bader charges", "method": {"name": "r²SCAN, with Bader's analysis of the density", "program": "our DFT code", "known_error": "In our tests on over 100 crystals, our DFT code's and VASP's mean charges of an element differed by 0.01 e in the median, and by about 0.3 e at most, in perchlorates, where our DFT code's match a calculation with all the electrons."}, "notes": ["Sites are numbered by element in the order of the structure's list, and are given only where an element's atoms differ by 0.05 e or more.", "A Bader charge is not an oxidation state: in a salt it's usually smaller, and in an alloy it also counts how the atoms share the space.", "Our own script averages the atoms' charges, and gives any maximum of the density on a bond between two like atoms of a non-metal or metalloid to those atoms.", "Electrons between the atoms, as in an electride, count as an atom's unless the density has a maximum there.", "The values leave out spin–orbit coupling."], "structure": {"cell": {"a": 5.149, "b": 7.212, "c": 7.199}, "sites": [["Ti", "4b", 0.25, 0.1242, 0], ["Ta", "4a", 0, 0, 0.3729], ["Ta", "4b", 0.25, 0.3742, 0.2494], ["Pt", "4b", 0.25, 0.252, 0.6249]], "relaxed_in": "r²SCAN", "starting_structure": "a calculated one from the Open Quantum Materials Database"}, "values": {"mean_charges_e": {"Ti": 1.22, "Ta": 0.57, "Pt": -2.35}, "charges_of_unlike_sites_e": {"Ta1": 0.65, "Ta2": 0.49}, "mean_basin_volumes_Å3": {"Ti": 10.3, "Ta": 16.2, "Pt": 24.1}}, "ground_state": {"method": "r²SCAN", "program": "our DFT code", "energy_above_hull_meV_per_atom": 0, "magnetic_order": "none"}, "run_times": {"this_property": ["Our DFT code, r²SCAN single point with Bader charges (8 atoms, 640 k-points): 60 s on 4 vCPUs (AMD EPYC)."]}}